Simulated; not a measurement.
{"formula": "Ti2Pd2InSb", "space_group": "I-42d", "property": "spin–orbit splittings at the band edges", "method": {"name": "r²SCAN with spin–orbit coupling", "program": "dft", "known_error": "In our tests on 11 semiconductors with no atom heavier than tellurium, r²SCAN's split-off energies were typically 5% under the measured ones (in Carrier and Wei, arXiv:cond-mat/0403409), while its gaps are usually too narrow, and its spin splittings have had only one test against measurement (Sakano et al., arXiv:1205.3005)."}, "notes": ["The bands, and so the gap, were made self-consistent with spin–orbit coupling, with no atom moved.", "Coordinates of k are in the reciprocal axes of the conventional cell.", "The remaining notes are on the crystal's structure and ground state.", "In an intermetallic compound, boride, carbide or silicide of a transition metal, the gap in r²SCAN can be too wide as well as too narrow."], "structure": {"cell": {"a": 6.166, "c": 12.382}, "sites": [["Ti", "8c", 0, 0, 0.2454], ["Pd", "8d", 0.256, 0.25, 0.125], ["In", "4a", 0, 0, 0], ["Sb", "4b", 0, 0, 0.5]], "relaxed_in": "r²SCAN", "starting_structure": "a calculated one from the Open Quantum Materials Database"}, "values": {"r²SCAN_gap_without_the_coupling_eV": 0.55, "r²SCAN_gap_with_the_coupling_eV": 0.52, "valence_top_at": "Γ", "conduction_bottom_at": "near k = (0.02, 0, 0.02)", "valence_split_off_energy_eV": 0.09, "valence_spin_splitting_meV": 0, "valence_spin_splitting_coefficient_α_eV_Å": "under 0.05", "conduction_spin_splitting_meV": 8, "conduction_spin_splitting_coefficient_α_eV_Å": 0.19}, "ground_state": {"method": "r²SCAN", "program": "dft", "energy_above_hull_meV_per_atom": 7, "magnetic_order": "none"}, "notes_on_the_results": {"notes": ["Without the coupling, the valence edge at Γ has three levels within 14 meV. With it, the second pair of levels there lies 8.1 meV lower than the first, and the third 95 meV lower. That fits one threefold level which the crystal field has split, with a split-off energy of 90 meV, though the levels' orbitals weren't examined.", "Without the coupling, the conduction edge isn't a threefold level that lies clear of the other bands, so it gets no split-off energy.", "Spins at the valence edge: the band's two branches lie within 1 meV of each other. Near Γ they have no splitting that is linear in k, or one with a coefficient under 0.05 eV Å. The fit gives about 0.006, which is too small to be resolved here.", "Spins at the conduction edge: the band's two branches lie 8.1 meV apart. The edge lies 0.024 Å⁻¹ from Γ, where time reversal makes them meet, and 1.5 meV lower than the band there. Near Γ they part by 2αk, with a linear coefficient α of 0.19 eV Å across [0 0 1] and next to nothing along it. The spins turn the opposite way to k as k goes round the point, in Dresselhaus's pattern. Their component along any one axis makes up at most 50% of their squared length, with each direction of k weighted by its splitting squared. Rashba's pattern makes up 0% of the spins' squared length, with the same weights."]}, "run_times": {"this_property": ["r²SCAN+SOC single point with band energies (12 atoms, 75 k-points, with a search for the band edges over many further k-points): 65 s on 16 vCPUs (AMD EPYC)."]}}